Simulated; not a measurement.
{"formula": "YRhGe", "space_group": "P-62m", "property": "optical response and colour of a metal", "method": {"name": "r²SCAN", "program": "dft", "known_error": "In our tests on 21 metals, its reflectance near 633 nm missed the measured one by 4 percentage points in the median, but by 19 to 28 in copper, TiN and AuAl₂, and in an earlier test by 38 in VN."}, "notes": ["The spectrum is that of independent particles, without local fields or spin–orbit coupling. The free electrons' damping isn't calculated, but taken as 0.1 eV. The transitions between bands are smeared by 0.1 eV, and their lifetimes, which would smooth peaks and dips, are left out.", "A reflectance is a flat surface's at normal incidence, and the colour is that of its mirror reflection in daylight. They and ε are means over polarisations. The film is free-standing and has that mean ε, and the sunlight is AM1.5G. The sphere is far smaller than the wavelength, and a value for a range is a mean over photon energy.", "The lowest plasmon is taken as the first energy at which ε₁ rises through zero with an ε₂ under 2, or under 5 if that zero is sharp. The strongest peak of energy loss can lie far higher. Over 8 eV ε₁ often grazes zero, so the plasmon can be many eV wide, and another zero could have counted. Its energy hasn't been tested against measurement."], "caution": "Some of these results are doubtful; see the notes after them.", "values": {"unscreened_plasma_energy_of_free_electrons_eV": 4.07, "least_unscreened_plasma_energy_over_polarisations_eV": 1.31, "polarisation_of_plasmon_and_onset": "along c", "lowest_plasmon_eV": 15.54, "interband_onset_eV": null, "reflectance_percent": {"450 nm": 41, "550 nm": 45, "633 nm": 43, "650 nm": 43}, "permittivity_at_633_nm": {"ε1": 5.0, "ε2": 11}, "interband_ε2": {"0.5 eV": 19, "0.75 eV": 22, "1 eV": 33, "1.25 eV": 27, "1.5 eV": 18, "2 eV": 12, "3 eV": 14, "5 eV": 8.2}, "colour_CIELAB": {"L*": 72, "a*": -2, "b*": 3, "C*": 4}, "sunlight_absorbed_by_an_opaque_piece_percent": 46, "daylight_through_a_10_nm_film_percent": 33, "width_of_hyperbolic_range_eV": 0.55, "absorption_of_a_small_sphere_in_water_um2_per_um3": {"400 to 700 nm": 17, "700 to 1350 nm": 6.2}, "mean_interband_ε2_from_800_to_2500_nm": 25}, "structure": {"cell": {"a": 6.939, "c": 3.995}, "sites": [["Y", "3f", 0.4166, 0, 0], ["Rh", "3g", 0.7647, 0, 0.5], ["Ge", "1a", 0, 0, 0], ["Ge", "2d", "1/3", "2/3", 0.5]], "relaxed_in": "r²SCAN", "starting_structure": "a calculated one from the Open Quantum Materials Database"}, "ground_state": {"method": "r²SCAN", "program": "dft", "energy_above_hull_meV_per_atom": 30, "magnetic_order": "none"}, "notes_on_the_results": {"notes": ["The free electrons' plasma energy is 4.07 eV (1.3 across c and 6.8 along c). The plasmon is given for light polarised along c, where the crystal conducts best. That polarisation's ε₁ first rises through zero at 2.08 eV, but with an ε₂ of 7.6 that is too damped to count as a plasmon. The lowest zero that is sharp, or has little loss, is the plasmon at 15.54 eV.", "Up to 8 eV, the mean ε₂ of the transitions between bands has local peaks of 33 at 1.0 eV and 14 at 3.0 eV. For light polarised along c, the ε₂ of the transitions between bands is already over 1 at 0.3 eV, the lowest energy that is looked at, so no onset is given. A clear window, in which it stays under 1 just above the plasmon, is looked for only where the plasmon lies under 5 eV.", "At 633 nm, by axis, ε is 8.7 + 13i across c and −2.5 + 6.8i along c. Depending on the polarisation, it reflects 41% across c and 46% along c, a contrast of 4 points by the unrounded values.", "Between 0.5 and 5 eV, a small sphere of it in water absorbs with its most prominent peak at 1.88 eV, where its cross-section for each volume is 16 μm² per μm³ and ε is −4.1 + 6.9i for the polarisation that absorbs most. By 5 eV that cross-section has risen further, to 54. The sphere's plasmon needs ε₁ near −3.5 and a small ε₂.", "From 0.31 eV to 0.86 eV the crystal is hyperbolic: ε₁ is negative for one polarisation and positive for another, and in both larger in size than ε₂. The loss matters least at 0.64 eV, where ε is 35 + 23i across c and −98 + 29i along c. Its lower end is set by the positive ε₁, and just beyond it ε is 28 + 28i across c. Its upper end is set by the positive ε₁, and just beyond it ε is 36 + 38i across c.", "Its free electrons move almost only along one direction. Such a metal often opens a gap by a Peierls distortion, which needs a larger cell or less symmetry than the relaxation allows.", "The remaining notes are on the crystal's structure and ground state.", "The crystal lies 30 meV per atom above another structure of this formula, one from the Materials Project in space group Pnma."]}, "run_times": {"this_property": ["r²SCAN single point with independent-particle optics (9 atoms, 539 k-points, 144 bands, k·p interpolation between the k-points): 2.6 min on 4 vCPUs (Intel Xeon)."]}}